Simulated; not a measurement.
{"material": "amorphous La₃₈Al₂₄Hf₂₁Si₁₇ oxide", "family": "amorphous high-κ oxides", "design": {"base": "La", "second": "Si", "second_percent": 17, "third": "Al", "third_percent": 24, "fourth": "Hf", "fourth_percent": 21, "nitrogen": 0}, "nominal_atomic_percent": {"Al": 8.92, "Hf": 7.81, "La": 14.13, "O": 62.83, "Si": 6.32}, "method": "One cell of this glass, which learned potentials quenched from the melt and DFT then relaxed. One cell's values scatter about the glass's. Springs kept the hot anions from pairing. So fast a quench leaves more disorder than a real glass has, and the composition may really crystallise or unmix. VASP then calculated the cells in r²SCAN+rVV10 at one k-point, without spin. A cell counts as relaxed if no force is over 0.15 eV/Å. A learned potential proposes how the ions follow a strain or a field, and directions in which it slides are pinned. That can leave one cell's modulus a fifth too high. The moduli are Voigt's averages, an upper bound. Neighbours are counted within 1.32 times the cation's usual distance to its three nearest anions, and their means are over the cations. The mean bond length averages each kind of bond's median. The formation energy is from the elements' crystals and molecules, whose runs had their own cutoff and k-meshes, with no correction. The electrons' responses are plain r²SCAN's. The spectrum is of independent electrons on a finer mesh, with the empty bands raised by HSE06's shift. Tauc's line is fitted where α is 30,000 to 200,000 per cm, and no gap is given where it ends well below the cells' lowest transitions. The index is at 633 nm, from ε∞ in a finite field, with that spectrum's dispersion.", "check_against_measurements": {"summary": "Against measurements on dense films and bulk glasses of oxides and oxynitrides, this method's mean error, and its root-mean-square error in a change, were: density 1% low and 5% (45 cases); Young's modulus 18% low and 21% (29 cases); index 1% high and 3% (34 cases); dielectric constant κ 3% low and 37% (76 cases); Tauc gap 13% low and 23% (31 cases, and 1 with no value). Over amorphous materials of all sorts, they were 1% high and 2% for 50 bond lengths, and 1% high and 13% for 53 coordination numbers. No formation energy or thermal conductivity was compared.", "properties": {"density": {"bar": "met", "least_change_taken_as_resolved": "12%"}, "Young's modulus": {"bar": "missed, with an error in a change of 21% (23% among films), against a bar of 11% and 64% for predicting no change", "least_change_taken_as_resolved": "26%"}, "refractive index": {"bar": "missed, with an error in a change of 4.1% among films, against a bar of 3.5% and 19% for predicting no change", "least_change_taken_as_resolved": "7%"}, "dielectric constant κ": {"bar": "missed, with an error in a change of 37% (45% among films), against a bar of 15% and 90% for predicting no change", "least_change_taken_as_resolved": "57%"}, "Tauc gap": {"bar": "missed, with an error in a change of 23%, against a bar of 9% and 39% for predicting no change", "least_change_taken_as_resolved": "26%"}, "mean bond length": {"bar": "missed, with an error in a change of 2.7% among films, against a bar of 2% and 22% for predicting no change", "least_change_taken_as_resolved": "4%"}, "mean coordination number": {"bar": "missed, with an error in a change of 13% (15% among films), against a bar of 10% and 69% for predicting no change", "least_change_taken_as_resolved": "17%"}}}, "atoms_in_the_cell": {"Al": 9, "Hf": 8, "La": 15, "O": 64, "Si": 6}, "density_g_per_cm3": 5.757, "youngs_modulus_gpa": 99.257, "mean_coordination": 5.895, "mean_bond_length_angstrom": 2.222, "formation_energy_ev_per_atom": -3.548, "bulk_modulus_gpa": 107.313, "shear_modulus_gpa": 36.876, "failures": [], "structure_from_the_learned_potential": {"cubic_cell_side_angstrom": 11.29, "positions_angstrom": {"Al": [[8.802, 0.389, 10.922], [4.242, 7.506, 10.242], [10.614, 9.814, 9.174], [9.493, 2.085, 5.224], [7.808, 5.948, 7.404], [6.264, 5.446, 10.064], [3.567, 4.296, 9.999], [4.831, 1.238, 7.076], [4.752, 7.508, 4.64]], "Hf": [[5.289, 9.629, 7.252], [9.741, 4.223, 9.863], [9.896, 2.356, 2.074], [10.893, 1.315, 8.127], [3.667, 9.499, 1.744], [1.997, 2.704, 7.183], [10.791, 10.806, 5.52], [6.983, 3.081, 0.495]], "La": [[3.002, 11.035, 4.79], [11.195, 10.213, 1.554], [7.535, 4.38, 4.034], [7.855, 8.335, 4.372], [5.66, 11.057, 10.643], [2.414, 10.345, 8.986], [4.909, 4.777, 6.777], [1.71, 7.729, 6.411], [6.304, 0.966, 3.563], [3.13, 1.522, 1.403], [0.983, 7.119, 10.696], [7.594, 1.354, 7.878], [4.781, 6.033, 1.865], [0.707, 4.934, 3.795], [9.078, 6.028, 1.271]], "O": [[2.685, 3.601, 0.095], [3.297, 1.957, 3.692], [0.247, 5.727, 6.211], [0.337, 3.844, 10.426], [5.719, 8.682, 5.526], [9.48, 0.933, 6.583], [10.325, 9.355, 3.737], [7.152, 5.116, 6.059], [0.866, 7.243, 4.007], [10.144, 6.118, 10.57], [3.134, 4.535, 3.017], [9.576, 6.791, 3.698], [9.864, 4.182, 2.907], [3.48, 10.915, 0.02], [7.841, 2.23, 2.213], [9.98, 3.756, 5.554], [6.017, 6.571, 3.798], [10.944, 7.84, 1.704], [6.764, 4.724, 1.706], [9.387, 5.18, 7.837], [3.29, 6.036, 9.866], [0.149, 3.545, 7.705], [5.152, 3.622, 4.543], [7.771, 2.217, 5.01], [1.558, 8.176, 8.661], [0.091, 10.546, 7.74], [7.777, 4.697, 10.424], [3.257, 3.717, 8.365], [1.129, 9.811, 5.272], [0.34, 9.592, 10.58], [1.991, 10.54, 2.325], [9.697, 0.041, 9.452], [7.304, 9.973, 7.918], [7.97, 7.587, 6.862], [0.918, 5.312, 1.288], [0.715, 2.683, 1.595], [9.975, 0.716, 0.853], [9.254, 9.591, 6.14], [6.362, 5.888, 8.402], [3.241, 1.343, 6.505], [10.242, 1.115, 3.915], [4.908, 0.141, 8.463], [4.663, 8.815, 9.125], [9.509, 8.603, 8.689], [5.792, 2.623, 7.412], [9.257, 3.344, 0.392], [5.661, 6.771, 11.016], [0.57, 1.351, 6.186], [5.67, 9.348, 1.032], [4.481, 10.979, 2.886], [3.341, 9.673, 6.824], [3.755, 6.685, 5.811], [2.601, 3.822, 5.471], [5.561, 0.088, 5.945], [3.887, 8.108, 3.207], [7.439, 1.416, 10.447], [5.259, 4.052, 10.527], [7.383, 10.231, 2.91], [9.354, 2.537, 8.781], [5.444, 1.787, 1.037], [7.949, 10.24, 0.261], [1.491, 1.406, 8.77], [7.849, 7.968, 1.792], [3.216, 8.034, 0.338]], "Si": [[7.237, 9.418, 1.498], [10.572, 4.608, 6.812], [10.809, 7.822, 3.351], [8.529, 8.972, 7.482], [1.115, 3.894, 0.542], [3.581, 3.481, 4.168]]}}, "structure_relaxed_by_dft": {"cubic_cell_side_angstrom": 11.258, "positions_angstrom": {"Al": [[8.851, 0.292, 10.794], [4.203, 7.484, 10.243], [10.849, 9.527, 9.049], [9.504, 2.126, 5.129], [7.791, 5.951, 7.378], [6.227, 5.429, 10.011], [3.516, 4.308, 9.929], [4.88, 1.287, 7.173], [4.729, 7.5, 4.654]], "Hf": [[5.232, 9.622, 7.243], [9.676, 4.179, 9.807], [9.843, 2.327, 2.027], [10.912, 1.258, 8.174], [3.655, 9.503, 1.786], [2.009, 2.673, 7.067], [10.785, 10.75, 5.557], [6.961, 3.035, 0.459]], "La": [[2.868, 11.118, 4.815], [11.122, 10.212, 1.623], [7.518, 4.378, 3.996], [7.823, 8.312, 4.4], [5.707, 11.002, 10.598], [2.461, 10.373, 9.057], [4.919, 4.738, 6.741], [1.679, 7.715, 6.386], [6.267, 0.957, 3.604], [3.126, 1.535, 1.357], [0.941, 7.12, 10.779], [7.661, 1.243, 7.724], [4.779, 6.071, 1.874], [0.675, 4.897, 3.755], [9.011, 5.979, 1.23]], "O": [[2.647, 3.584, 0.046], [3.295, 1.995, 3.605], [0.274, 5.73, 6.251], [0.284, 3.726, 10.37], [5.68, 8.704, 5.521], [9.662, 1.087, 6.534], [10.214, 9.266, 3.809], [7.158, 5.121, 6.024], [0.836, 7.191, 4.005], [10.125, 6.065, 10.521], [3.152, 4.568, 2.939], [9.512, 6.706, 3.71], [9.806, 4.151, 2.867], [3.499, 10.869, 0.043], [7.786, 2.216, 2.212], [10.005, 3.786, 5.458], [6.002, 6.557, 3.835], [10.875, 7.811, 1.716], [6.734, 4.697, 1.67], [9.35, 5.122, 7.79], [3.198, 6.058, 9.826], [0.143, 3.45, 7.608], [5.131, 3.627, 4.526], [7.77, 2.19, 5.041], [1.079, 8.305, 8.632], [0.117, 10.516, 7.617], [7.731, 4.668, 10.354], [3.228, 3.742, 8.284], [1.11, 9.702, 5.186], [0.378, 9.615, 10.671], [1.974, 10.569, 2.325], [9.808, 11.182, 9.371], [7.187, 9.901, 8.096], [7.95, 7.601, 6.857], [0.868, 5.279, 1.238], [0.706, 2.668, 1.6], [9.964, 0.726, 0.783], [9.084, 9.745, 6.238], [6.331, 5.898, 8.356], [3.46, 1.574, 6.33], [10.225, 1.142, 3.833], [4.745, 0.152, 8.507], [4.538, 8.79, 9.105], [9.46, 8.56, 8.718], [5.896, 2.625, 7.539], [9.183, 3.354, 0.384], [5.637, 6.759, 10.965], [0.834, 1.197, 6.036], [5.656, 9.35, 1.074], [4.458, 10.92, 2.996], [3.277, 9.713, 6.829], [3.75, 6.696, 5.857], [2.52, 3.865, 5.362], [5.712, 0.116, 6.117], [3.865, 8.066, 3.212], [7.477, 1.347, 10.39], [5.202, 4.058, 10.466], [7.392, 10.222, 2.924], [9.356, 2.449, 8.798], [5.434, 1.732, 0.972], [7.977, 10.162, 0.268], [1.598, 1.369, 8.692], [7.783, 7.914, 1.836], [3.208, 8.003, 0.387]], "Si": [[7.236, 9.389, 1.519], [10.557, 4.582, 6.775], [10.729, 7.758, 3.365], [8.452, 8.981, 7.562], [1.079, 3.848, 0.505], [3.561, 3.512, 4.107]]}}, "run_times": ["melt and quench on the learned potential PET-MAD-S 1.6 (with VASP's single points, to correct its pressure), 6 runs (97 to 102 atoms): 7,129 to 14,364 s each on 4 vCPUs (AMD EPYC).", "r²SCAN+rVV10 relaxation in VASP, 6 runs (97 to 102 atoms): 379 to 1,625 s each on 16 vCPUs (AMD EPYC, Intel Xeon).", "r²SCAN response to a field in VASP, 4 runs (100 to 102 atoms): 1,531 to 3,650 s each on 16 vCPUs (AMD EPYC).", "r²SCAN+rVV10 force constants in VASP, 4 runs (100 to 102 atoms): 702 to 1,624 s each on 16 vCPUs (AMD EPYC).", "r²SCAN+rVV10 elastic constants in VASP, 6 runs (97 to 102 atoms): 1,029 to 2,543 s each on 16 vCPUs (AMD EPYC, Intel Xeon).", "HSE06 levels in VASP, 4 runs (100 to 102 atoms): 310 to 385 s each on 16 vCPUs (AMD EPYC, Intel Xeon).", "r²SCAN optical spectrum in VASP, 4 runs (100 to 102 atoms): 722 to 1,377 s each on 16 vCPUs (AMD EPYC, Intel Xeon)."]}